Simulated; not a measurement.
{"material": "amorphous Ge₃₅Se₄₈Te₁₇", "nominal_atomic_percent": {"Ge": 35.0, "Se": 48.0, "Te": 17.0}, "how_its_cells_were_made": "A learned potential (a NEP) cooled 6 melts of about 100 atoms (starting temperature 1200 K) at 0.7 K/ps, under 0.3 GPa, and another, PET-MAD, annealed them. VASP, in r²SCAN+rVV10 without spin, then relaxed each glass's atoms and volume at 0 K. The melts were cooled under a load, which was chosen to bring six trial glasses near their measured densities. So fast a quench leaves more disorder than a real glass has, and the composition may really crystallise or unmix.", "cell": "Number 5 of 6. One cell's values scatter about the glass's.", "atoms_in_the_cell": {"Ge": 35, "Se": 48, "Te": 17}, "structure": {"method": "A learned potential's quench, last relaxed in r²SCAN+rVV10 by our DFT code.", "cubic_cell_side_angstrom": 14.511, "positions_angstrom": {"Ge": [[13.28, 7.89, 4.42], [2.48, 8.31, 10.17], [1.13, 3.32, 8.11], [3.05, 10.71, 7.13], [6.81, 12.67, 9.27], [8.32, 11.04, 0.67], [11.82, 10.0, 1.57], [0.58, 6.1, 12.33], [13.4, 2.21, 4.7], [10.15, 1.73, 5.52], [11.21, 11.58, 9.41], [3.68, 14.48, 4.46], [2.41, 13.42, 13.9], [12.54, 4.78, 10.24], [8.72, 0.51, 8.63], [11.16, 8.24, 12.07], [5.91, 8.21, 1.69], [0.41, 4.33, 0.86], [4.46, 11.72, 8.94], [5.8, 13.78, 0.37], [8.93, 6.14, 9.76], [0.95, 13.98, 7.72], [8.2, 9.58, 9.56], [6.82, 0.37, 4.49], [13.79, 10.01, 6.7], [5.37, 7.69, 7.6], [0.14, 0.57, 1.6], [13.57, 11.53, 13.25], [8.32, 4.32, 13.05], [6.64, 5.75, 6.72], [12.31, 1.47, 8.63], [4.17, 1.26, 7.97], [11.8, 4.98, 13.78], [4.93, 10.14, 4.42], [3.86, 4.79, 8.6]], "Se": [[1.05, 10.38, 8.34], [10.62, 0.6, 10.06], [14.32, 0.79, 9.61], [11.12, 3.45, 4.36], [10.41, 10.43, 14.16], [0.17, 5.88, 10.01], [13.77, 0.76, 13.87], [14.45, 9.97, 4.39], [1.59, 13.2, 1.63], [12.76, 7.86, 6.76], [7.85, 11.41, 11.03], [10.2, 9.55, 8.41], [11.23, 11.77, 3.05], [2.08, 1.45, 6.49], [9.15, 14.48, 4.28], [12.58, 4.0, 1.25], [12.08, 0.52, 6.42], [1.08, 3.93, 13.13], [8.4, 4.04, 10.64], [12.47, 11.86, 7.25], [8.66, 2.41, 7.22], [5.85, 3.8, 7.79], [1.15, 12.09, 12.35], [8.88, 6.23, 7.4], [2.92, 3.12, 9.95], [12.07, 3.8, 8.16], [5.32, 5.95, 1.05], [13.07, 0.16, 3.28], [3.58, 8.49, 6.2], [6.85, 9.36, 14.33], [13.98, 10.07, 0.61], [11.95, 3.38, 12.03], [3.9, 9.25, 2.4], [4.64, 6.79, 9.74], [6.7, 9.64, 7.66], [11.29, 6.8, 9.89], [13.06, 6.99, 13.42], [2.34, 5.29, 6.95], [8.03, 13.19, 14.19], [6.8, 0.44, 10.03], [9.02, 2.24, 13.79], [2.75, 1.0, 13.05], [5.4, 13.94, 6.24], [4.42, 12.13, 13.92], [7.82, 7.78, 11.05], [9.69, 6.04, 13.99], [5.75, 2.34, 3.95], [8.51, 12.89, 7.58]], "Te": [[4.24, 10.17, 10.97], [1.36, 6.57, 1.78], [1.59, 2.59, 2.33], [13.04, 10.04, 11.08], [6.68, 5.36, 4.19], [8.82, 11.06, 3.25], [2.34, 7.86, 12.85], [5.72, 13.06, 2.91], [2.61, 11.83, 4.84], [5.18, 1.73, 14.51], [0.37, 5.88, 4.23], [7.53, 2.39, 1.5], [5.92, 5.38, 13.18], [7.54, 8.02, 3.74], [11.37, 7.69, 2.64], [11.99, 13.49, 13.97], [3.02, 13.82, 9.62]]}}, "density": {"method": "The volume that VASP's r²SCAN+rVV10 gave after the learned potential's quench.", "known_error": "It was about 4% under the measured density in 32 chalcogenide glasses and films.", "g_per_cm3": 4.62}, "thermal_conductivity": {"method": "Calculated by the harmonic theory of Allen and Feldman, in r²SCAN+rVV10 without spin, by our plane-wave PAW DFT code. That relaxed the cell's atoms again at its volume, to 0.003 eV/Å, and found its force constants by perturbation theory, at 300 eV and Γ. They were interpolated to 4×4×4 wavevectors, with the long-ranged forces of the Born charges. A mode's diffusivity sums its couplings to the others by the heat flux, and we gave that sum's delta function a Gaussian's standard deviation of 0.37 meV, which is four spacings of the lower half of the modes. The modes have Bose–Einstein statistics, and the structure is frozen at every temperature. Anharmonicity, the long free paths of sound waves, any electrons' heat and a film's interfaces are left out.", "known_error": "It usually reads low, and it failed its check on changes. For about 35 chalcogenide glasses and films at room temperature, it gave a median of about 0.75 of the measured value, and 0.6 to 1.15 for eight in ten. Most bulk selenides read about 0.7, as did Ge₂Sb₂Te₅, the best-measured film, while one laboratory's films and two Te-rich glasses mostly read high. It followed the changes among bulk Ge–Ga–Se glasses, but among like tellurides it did worse than assuming none. Other temperatures are unchecked, and many such glasses soften or crystallise below 600 K.", "at_300_k_w_per_m_k": 0.155, "along_x_y_and_z_at_300_k_w_per_m_k": [0.174, 0.166, 0.125], "by_temperature_w_per_m_k": {"100 K": 0.14, "150 K": 0.149, "200 K": 0.152, "250 K": 0.154, "300 K": 0.155, "400 K": 0.156, "500 K": 0.157, "600 K": 0.157}}, "dielectric_response": {"method": "Perturbation theory in r²SCAN+rVV10 by our DFT code, on one shifted k-point, with the ions' part from the harmonic modes at Γ. One soft mode can dominate that part in a cell.", "known_error": "These weren't checked against measurements, and defect levels in a quenched cell's gap can inflate them. In 99 chalcogenide cells the electronic constant was a median 6% above that of a method in VASP, and the static one 9%. In this cell, the program warned that the k-points may be too few for this response.", "electronic_dielectric_constant": 8.65, "static_dielectric_constant": 19.5, "mean_born_charges_e": {"Ge": 2.44, "Se": -1.56, "Te": -0.63}}, "run_times": ["r²SCAN+rVV10 relaxation, perturbation theory with a field and Allen–Feldman sums in our DFT code (100 atoms): 1,077 s on 16 vCPUs (AMD EPYC)."]}